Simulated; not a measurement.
{"formula": "Sr2LaAgSe4", "space_group": "P2/m", "property": "pair of antisites", "of": {"defect": "two of Ag, La and Sr on each other's sites", "charge": 0}, "method": {"name": "r²SCAN+rVV10 supercell, relaxed in a fixed cell", "program": "dft", "known_error": "It wasn't checked against measurement; in our tests larger cells changed it by up to 0.52 eV, and may change it by more where the two atoms aren't neighbours or leave their sites."}, "notes": ["Only the neutral defect was calculated, though in a crystal with a gap a charged one may cost less.", "An element's sites are numbered in the order in which the structure lists them.", "The remaining notes are on the crystal's structure and ground state.", "r²SCAN+rVV10 puts Cu's and Ag's filled d levels too high, so such a compound's gap is typically 0.6 to 1.1 eV too narrow, and can close."], "values": {"energy_to_exchange_two_nearby_atoms_eV": null}, "structure": {"cell": {"a": 7.376, "b": 4.361, "c": 7.502, "beta": 109.86}, "sites": [["Ag", "1a", 0, 0, 0], ["Sr", "1f", 0, 0.5, 0.5], ["Sr", "1g", 0.5, 0, 0.5], ["La", "1e", 0.5, 0.5, 0], ["Se", "2m", 0.2544, 0, 0.7573], ["Se", "2n", 0.2452, 0.5, 0.2365]], "relaxed_in": "r²SCAN+rVV10", "starting_structure": "a calculated one from the Alexandria database"}, "ground_state": {"method": "r²SCAN+rVV10", "program": "dft", "energy_above_hull_meV_per_atom": 89, "magnetic_order": "none"}, "notes_on_the_results": {"notes": ["Its energy isn't settled. Of the 34 atoms over 5.2 Å away, it moves 4 by more than the 0.5 Å that is allowed. The largest such move is Ag's 0.78 Å, so the supercell may be too small for it, or the crystal unstable. In a supercell of 64 atoms that repeats every 12.2 Å, the calculation gave −0.26 eV for the exchange of Ag–Sr2 (4.27 Å). The swap is set against the supercell relaxed without it, which lies 0.09 eV under the undistorted crystal. A lone swap's energy in this crystal may be very different, so nothing here counts as a value. A learned potential (PET-OMat) finds the crystal itself ready to distort, as DFT does, so DFT started from the undistorted crystal. Other minima weren't looked for, and one may be lower."]}, "run_times": {"this_property": ["The learned potential PET-OMat, relaxations of a supercell with an antisite pair (64 atoms, 5 defect positions): 46 s on 16 vCPUs (AMD EPYC).", "r²SCAN+rVV10 relaxation in a fixed cell, 6 runs (64 atoms, 9 k-points): from 72 s (7 steps) to 4.7 min (15 steps) on 16 vCPUs (AMD EPYC), summing to 16 min.", "r²SCAN+rVV10 single point, 14 runs (64 atoms): from 33 s (12 k-points) to 94 s (9 k-points, spin-polarised) on 16 vCPUs, summing to 15 min.", "r²SCAN+rVV10 single point, 2 runs (8 atoms): 9 s (72 k-points) and 10 s (96 k-points) on 4 vCPUs (AMD EPYC).", "Together these used 8.7 vCPU-hours.", "Its runs, timed or not, include those on the perfect crystal."]}}